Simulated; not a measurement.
{"formula": "LaPdGe3", "space_group": "I4mm", "property": "orbital make-up of the electronic states", "method": {"name": "r²SCAN, with Löwdin's projections of the states", "program": "our DFT code", "known_error": "In our tests on 61 crystals, our DFT code and VASP agreed within 0.05 eV on a centre and 1 point on a share nine times in ten, but another choice of orbitals often changes a share by 10 to 60% of itself, and typically moves a centre by 0.1 eV, or by 0.3 for an early metal's d and 0.7 for a metal's p."}, "notes": ["Our DFT code projects the states on free atoms' orbitals, made orthogonal by Löwdin's method, and our own script averages over energy, so counts and shares are approximate.", "A shell's centre is the mean energy of the middle 80% of its filled states, over all its element's atoms, and its marks are the means around their 10% and 90% points. Its count includes its share of the bonds, so a formally empty shell has one too.", "Energies are from the Fermi level, and states are counted down to −12 eV, or −17 for La 5d, Ge 4s and Ge 4p. A shell may have gaps between its marks, so its centre is a mean and needn't be a level. Weight in a distant band can pull a mark far out, and the centre too.", "Densities of states are of both spins, and are converged to about 5%, except beside narrow peaks and in dips. Those at the Fermi level are averaged over about 0.1 eV, so beside a steep edge they take in its tail.", "The rest of the states lies in shells that aren't named, such as most elements' outer s, or in no orbital, as between the atoms. Most metals' empty p shells aren't projected on, so their neighbours' counts and shares take in part of that weight.", "The d shell of La is wide enough to take in part of the neighbours' states, so its weight in the filled states and at the Fermi level can be too high.", "The f shell of La is empty in the free atom, so its count is mixed in from other states, and its weight in the filled states and at the Fermi level depends much on the projection."], "values": {"filled_shells": {"La 5d": {"electrons_per_atom": 2.0, "centre_eV": -3.21, "lower_mark_eV": -9.1, "upper_mark_eV": -0.7}, "La 4f": {"electrons_per_atom": 0.2, "centre_eV": -1.64, "lower_mark_eV": -5.5, "upper_mark_eV": -0.2}, "Pd 4d": {"electrons_per_atom": 9.2, "centre_eV": -4.12, "lower_mark_eV": -5.6, "upper_mark_eV": -2.4}, "Ge 4s": {"electrons_per_atom": 1.4, "centre_eV": -8.61, "lower_mark_eV": -11.5, "upper_mark_eV": -2.7}, "Ge 4p": {"electrons_per_atom": 2.6, "centre_eV": -3.54, "lower_mark_eV": -8.0, "upper_mark_eV": -0.9}}, "states_at_the_fermi_level_per_eV_per_atom": 0.23, "mean_states_per_eV_per_atom_in_ranges_from_the_fermi_level": {"−1.5 to 0 eV": 0.36, "−0.3 to 0 eV": 0.31, "0 to 0.3 eV": 0.19, "0 to 1.5 eV": 0.5}, "shares_at_the_fermi_level_percent": {"Ge 4p": 50, "La 5d": 17, "Pd 4d": 10, "Ge 4s": 10, "La 4f": 8, "the rest": 5}, "states_at_the_fermi_level_per_eV_per_atom_of_its_element": {"La 5d": 0.2, "La 4f": 0.092, "Pd 4d": 0.12, "Ge 4s": 0.038, "Ge 4p": 0.19}}, "structure": {"cell": {"a": 4.536, "c": 9.865}, "sites": [["La", "2a", 0, 0, 0], ["Pd", "2a", 0, 0, 0.3471], ["Ge", "2a", 0, 0, 0.5971], ["Ge", "4b", 0, 0.5, 0.2402]], "relaxed_in": "r²SCAN", "starting_structure": "a calculated one from the Alexandria database"}, "ground_state": {"method": "r²SCAN", "program": "our DFT code", "energy_above_hull_meV_per_atom": 2, "magnetic_order": "none"}, "notes_on_the_results": {"notes": ["Within 1.5 eV of the Fermi level the density of states, per eV and atom and averaged over about 0.1 eV, is highest (1.34) at the upper end of that range. Within 1.5 eV of the Fermi level it is lowest (0.17) at +0.30 eV."]}, "run_times": {"this_property": ["Our DFT code, r²SCAN single point with density of states (5 atoms, 9×9×9 k-mesh, 16×16×16 k-mesh for the density of states): 60 s on 4 vCPUs (AMD EPYC)."]}}